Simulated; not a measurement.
{"formula": "Sc4GaAlN2", "space_group": "P-6m2", "property": "electric field gradients and quadrupole couplings", "method": {"name": "r²SCAN", "program": "dft", "known_error": "In our tests on 74 crystals, 83 quadrupole couplings of various elements lay typically 10% from the measured ones, and within 25% four times in five, though small ones can be far off."}, "notes": ["The gradients are for atoms at rest. Vzz is the tensor's principal value of largest size. A coupling is the size of eQVzz/h, for the isotope's tabulated quadrupole moment Q (Stone, IAEA, INDC(NDS)-0833, 2021). A site's number counts its element's sites in the structure's order."], "caution": "Some of these results are doubtful; see the notes after them.", "values": {"sites": {"Sc1": {"Vzz_1e21_V_per_m2": 0.63, "asymmetry": 0.0, "isotope": "45Sc", "quadrupole_coupling_size_MHz": 3.36, "highest_NQR_line_MHz": 0.72}, "Sc2": {"Vzz_1e21_V_per_m2": 0.51, "asymmetry": 0.0, "isotope": "45Sc", "quadrupole_coupling_size_MHz": 2.73, "highest_NQR_line_MHz": 0.585}, "Ga": {"Vzz_1e21_V_per_m2": -18.6, "asymmetry": 0.0, "isotope": "69Ga", "quadrupole_coupling_size_MHz": 77.0, "highest_NQR_line_MHz": 38.5}, "Al": {"Vzz_1e21_V_per_m2": -5.5, "asymmetry": 0.0, "Vzz_axis": "along c", "isotope": "27Al", "quadrupole_coupling_size_MHz": 19.5, "highest_NQR_line_MHz": 5.85}, "N": {"Vzz_1e21_V_per_m2": 0.37, "asymmetry": 0.0, "isotope": "14N", "quadrupole_coupling_size_MHz": 0.181, "highest_NQR_line_MHz": 0.136}}}, "structure": {"cell": {"a": 3.216, "c": 14.226}, "sites": [["Sc", "2g", 0, 0, 0.3323], ["Sc", "2h", "1/3", "2/3", 0.1594], ["Ga", "1a", 0, 0, 0], ["Al", "1d", "1/3", "2/3", 0.5], ["N", "2i", "2/3", "1/3", 0.2459]], "relaxed_in": "r²SCAN", "starting_structure": "a calculated one from the Open Quantum Materials Database"}, "ground_state": {"method": "r²SCAN", "program": "dft", "energy_above_hull_meV_per_atom": 118, "magnetic_order": "none"}, "notes_on_the_results": {"notes": ["By Löwdin's projections, Al's p orbital along the axis of Vzz holds 1.14 electrons, and the two across it 0.66 each on average. These counts move charge from anions to cations, so they compare only between sites with like neighbours, and to about 0.03 electron. In our tests such counts followed large changes of a gradient, but not always those of about 10%.", "At Sc1, Sc2, Ga and N, a coarser mesh of k-points may change the gradient by up to a quarter, or by 0.04 × 10²¹ V/m² where it is small."]}, "run_times": {"this_property": ["r²SCAN single point with electric field gradients (8 atoms, 3,750 k-points): 12 s on 16 vCPUs (AMD EPYC).", "r²SCAN single point with electric field gradients (8 atoms, 2,000 k-points): 64 s on 4 vCPUs (Intel Xeon).", "r²SCAN single point (8 atoms, 900 k-points): 24 s on 4 vCPUs (AMD EPYC).", "Together these used 9.1 vCPU-minutes."]}}